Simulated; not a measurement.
{"material": "amorphous SiO₂/largely crystalline HfO₂ with an oxide layer of Sn, at 10.9×10¹⁴ cations/cm²", "family": "thinner and thicker dipole layers between amorphous silica and largely crystalline hafnia", "design": {"dopant": "Sn", "codopant": null, "share": 50, "cations": 12}, "added_cations_1e14_per_cm2": {"Sn": 10.88}, "method": "Learned potentials made this structure. NEP89 quenched the two films, and PET-MAD relaxed them, and then, with every mass set to 25 u, melted the middle of the stack at 5000 K, held it at 3200 K for 4.5 ps, cooled it to 1400 K in 9 ps and then to 100 K, and relaxed it. r²SCAN at 500 eV (PAW, Γ point, dipole correction) then relaxed it for up to 12 steps, towards 0.12 eV/Å. Atoms tagged 0 stayed where the potentials put them, and those tagged 2 moved as one body. The undoped stacks' and crystalline oxides' values were calculated beforehand in the DFT code, with the same PAW files. A threshold shift is the vacuum step of a blank, which is the same stack with a layer of HfO₂, less this stack's. The blank's layer has as many cations as this one. What HSE06 adds to the blank is taken from a blank with eight. No cell was tested for whether bonds still join the silica to the hafnia.", "check_against_measurements": "At this dose the method failed its check. With La, Al and Y, mean shifts from the blank were 0.37 V off, where predicting no shift gives 0.29, though the three came out in the measured order. From the stack with no layer, which wasn't the check's zero, they were 0.20 V off. The measured values were interpolated or scaled from other doses, and the other elements and quantities are unchecked at this one. No measured shift was compared for Sn.", "limits": "There is no silicon channel, gate metal or fixed charge, and the layer was put at the interface by hand. The potentials have no explicit long-range electrostatics. PET-MAD's energies favour large dipoles more than r²SCAN's do, so it probably exaggerates differences between layers. The slab's free faces can set its gap. The melt's height is fixed by an assumed volume for each oxide, which the added thickness mostly repeats.", "note": "This is one small glass. Its step scatters from glass to glass by 0.6 to 1.2 V, depending on the layer, so only the mean of many is a prediction. A state's shares are as the DFT code divides it among the atoms, and another division would give other shares.", "zero_of_the_shifts": "The blank only adds HfO₂ to HfO₂, which should shift nothing, yet its vacuum step lies 0.41 ± 0.05 V from that of the stack with no layer, for an unknown cause. So the zero of these shifts is unsure by about that much, and those from the blank were mostly more negative than the measured ones.", "threshold_shift_of_all_cells_V": {"mean": 0.073, "standard_error": 0.07, "cells": 122, "mean_from_the_stack_with_no_layer": 0.473}, "r2SCAN": {"vacuum_step_hafnia_less_silica_eV": -2.909, "slab_gap_eV": 2.325, "highest_filled_state_shares": {"Si": 0.04, "O": 0.96, "Hf": 0.0, "Sn": 0.0}, "lowest_empty_state_shares": {"Si": 0.02, "O": 0.58, "Hf": 0.03, "Sn": 0.37}, "threshold_shift_V": 0.327, "largest_force_left_eV_per_angstrom": 0.052, "dopants": {"Sn": {"effective_coordination_number": 4.94, "oxygen_bond_angstrom": 2.028, "share_of_its_oxygens_on_Si": 0.31, "share_of_its_oxygens_on_Hf": 0.44}}, "Si_O_Si_bridges": 42, "oxygens_on_one_Si": 12, "O_O_bonds": 0}, "structure_from_the_learned_potentials": {"cell_angstrom": [10.5, 10.5, 31.0], "elements": "Si O O O O O Si O O O O O Si Si O Si O O O Si O O O Si O Si Si Si O O Si Si O Si Si Si O O O Si Si O Si O O Si O O O O O Si O Si O O O O Si O Si O Si O O O O O O O O O O O O O O O Hf Hf O O O O O Hf Hf Hf Hf O O O O O O O Hf O Hf Hf O Hf O Hf Hf O O O O O Hf O O O O O O Hf O O O Hf O O Hf Hf O Hf O O Hf O Hf Hf O Hf O O O O O O Hf Hf O O O O O Sn O O O O O Sn O Sn Sn Sn O Sn Sn O Sn O O O Sn O O O O O Sn Sn O Sn O O", "tags": "110111110011111110000100100001110110001000001000001010101010001011100111111222121221212111212211212222212221112112122112121111122212212211122211111111111111111111111111111111111111", "positions_angstrom": [[9.746, 2.564, 11.575], [9.149, 4.011, 11.192], [5.498, 1.942, 7.919], [5.594, 7.748, 11.902], [8.594, 1.493, 11.973], [3.611, 7.637, 10.17], [2.457, 6.662, 9.598], [7.072, 1.385, 18.521], [8.62, 5.064, 6.819], [3.021, 6.167, 8.125], [2.434, 1.249, 12.108], [9.758, 0.263, 14.028], [4.865, 8.503, 10.681], [8.423, 0.976, 13.503], [4.495, 5.38, 12.236], [7.588, 5.867, 14.823], [6.984, 5.482, 11.488], [2.45, 4.68, 5.916], [6.457, 4.384, 8.148], [3.416, 8.642, 6.38], [3.221, 0.674, 7.559], [8.358, 5.812, 9.322], [1.993, 8.897, 7.176], [6.089, 3.212, 7.097], [4.571, 1.546, 19.734], [8.752, 9.887, 7.441], [2.376, 6.126, 6.611], [6.188, 8.374, 7.931], [5.011, 3.895, 6.093], [3.987, 1.67, 10.076], [9.945, 6.592, 13.196], [3.942, 0.937, 11.574], [9.232, 0.253, 6.142], [8.493, 5.467, 10.901], [7.548, 2.928, 15.62], [0.744, 7.982, 7.703], [3.233, 3.182, 7.912], [9.786, 8.64, 7.614], [1.11, 7.532, 9.229], [7.53, 5.58, 7.935], [8.826, 3.444, 6.72], [0.48, 1.343, 7.759], [0.002, 1.269, 6.2], [3.533, 9.895, 5.35], [2.136, 5.519, 10.686], [3.462, 3.5, 6.312], [7.404, 2.807, 6.249], [4.726, 8.61, 7.314], [8.807, 0.345, 8.761], [3.287, 2.171, 5.406], [6.34, 6.306, 13.901], [3.953, 1.818, 8.461], [1.587, 7.948, 15.702], [2.821, 0.724, 5.953], [0.355, 2.657, 12.761], [9.991, 2.781, 5.793], [7.172, 10.466, 13.733], [9.069, 2.975, 8.262], [5.849, 6.215, 12.363], [6.768, 6.92, 7.513], [9.789, 1.638, 8.82], [0.836, 6.633, 6.773], [1.815, 2.162, 13.301], [7.237, 9.408, 7.267], [4.274, 9.903, 11.193], [10.433, 1.938, 10.246], [2.61, 3.564, 13.61], [3.229, 7.18, 5.699], [1.272, 0.677, 5.439], [9.413, 6.58, 11.647], [4.888, 1.377, 12.838], [5.999, 8.634, 9.515], [9.876, 8.261, 17.267], [5.989, 5.286, 21.81], [8.922, 1.904, 21.918], [9.994, 5.402, 25.601], [1.937, 5.408, 25.64], [7.505, 3.659, 23.832], [2.395, 2.084, 19.95], [0.789, 0.152, 25.221], [1.129, 7.196, 19.725], [10.031, 3.651, 23.644], [1.938, 8.901, 25.64], [6.628, 7.416, 20.86], [4.738, 5.414, 25.582], [10.494, 0.155, 21.476], [3.369, 8.906, 24.106], [10.256, 3.704, 21.483], [2.369, 5.439, 20.145], [3.789, 8.921, 21.978], [4.74, 1.913, 25.584], [0.883, 2.033, 21.484], [10.031, 7.153, 23.644], [4.78, 7.158, 23.624], [0.966, 8.822, 21.673], [6.055, 1.963, 21.976], [8.622, 5.409, 24.128], [0.073, 1.881, 18.323], [8.621, 1.909, 24.128], [0.789, 7.154, 25.223], [7.507, 7.161, 23.833], [6.03, 0.162, 25.216], [4.739, 8.911, 25.58], [2.533, 8.771, 20.165], [0.79, 3.653, 25.223], [2.251, 0.154, 23.822], [4.779, 3.657, 23.627], [0.9, 5.441, 21.612], [8.678, 2.741, 16.837], [3.319, 5.884, 14.758], [6.031, 3.66, 25.215], [4.519, 9.488, 19.758], [6.433, 3.602, 20.105], [7.179, 5.411, 25.645], [3.47, 1.9, 21.922], [2.253, 3.657, 23.825], [9.994, 8.91, 25.6], [7.44, 1.886, 20.496], [7.013, 8.612, 18.392], [1.941, 1.903, 25.64], [8.953, 3.721, 19.871], [6.031, 7.161, 25.212], [3.508, 5.375, 21.982], [1.062, 3.837, 19.642], [4.874, 7.0, 21.608], [7.465, 5.386, 20.396], [1.756, 0.145, 20.208], [3.37, 1.906, 24.108], [7.182, 1.913, 25.65], [7.503, 0.163, 23.834], [4.898, 3.578, 21.484], [7.179, 8.912, 25.646], [3.369, 5.408, 24.108], [4.826, 0.31, 21.427], [2.25, 7.156, 23.821], [8.621, 8.912, 24.126], [8.957, 8.926, 21.957], [8.884, 5.424, 21.954], [1.974, 1.348, 14.708], [4.778, 0.159, 23.627], [9.999, 1.903, 25.596], [10.029, 0.15, 23.641], [10.274, 7.173, 21.478], [5.023, 1.849, 17.729], [4.356, 3.522, 16.894], [6.74, 10.431, 20.948], [8.976, 7.232, 19.868], [6.212, 1.97, 15.83], [7.181, 4.491, 15.599], [8.917, 0.742, 17.732], [0.176, 0.032, 16.651], [4.8, 7.462, 16.676], [9.782, 8.039, 13.867], [9.166, 0.01, 19.776], [4.21, 9.35, 14.243], [8.332, 7.031, 17.721], [8.095, 10.122, 16.349], [5.446, 0.398, 14.523], [2.908, 4.624, 16.261], [2.598, 5.28, 12.624], [7.188, 5.671, 18.491], [10.12, 3.828, 18.059], [3.5, 7.85, 15.253], [0.976, 6.109, 13.303], [1.409, 1.534, 16.581], [10.034, 5.744, 17.637], [8.194, 2.416, 14.26], [1.173, 3.567, 16.506], [1.168, 7.37, 17.585], [2.842, 1.594, 17.942], [2.633, 8.727, 18.14], [3.558, 3.836, 19.941], [4.887, 0.056, 16.75], [7.838, 7.099, 15.831], [4.989, 8.907, 17.944], [7.795, 8.921, 20.258], [2.379, 5.741, 17.846], [9.645, 9.279, 15.354], [8.944, 5.554, 13.989], [3.719, 6.975, 19.997]]}, "structure_after_r2SCAN": {"cell_angstrom": [10.5, 10.5, 31.0], "elements": "Si O O O O O Si O O O O O Si Si O Si O O O Si O O O Si O Si Si Si O O Si Si O Si Si Si O O O Si Si O Si O O Si O O O O O Si O Si O O O O Si O Si O Si O O O O O O O O O O O O O O O Hf Hf O O O O O Hf Hf Hf Hf O O O O O O O Hf O Hf Hf O Hf O Hf Hf O O O O O Hf O O O O O O Hf O O O Hf O O Hf Hf O Hf O O Hf O Hf Hf O Hf O O O O O O Hf Hf O O O O O Sn O O O O O Sn O Sn Sn Sn O Sn Sn O Sn O O O Sn O O O O O Sn Sn O Sn O O", "tags": "110111110011111110000100100001110110001000001000001010101010001011100111111222121221212111212211212222212221112112122112121111122212212211122211111111111111111111111111111111111111", "positions_angstrom": [[9.696, 2.575, 11.512], [9.106, 4.024, 11.17], [5.498, 1.942, 7.919], [5.473, 7.666, 11.867], [8.51, 1.512, 11.824], [3.513, 7.647, 10.195], [2.404, 6.659, 9.564], [6.824, 1.424, 18.291], [8.62, 5.064, 6.819], [3.021, 6.167, 8.125], [2.384, 1.314, 12.045], [9.606, 0.314, 13.902], [4.8, 8.494, 10.656], [8.269, 0.995, 13.332], [4.369, 5.245, 12.029], [7.411, 5.858, 14.684], [6.88, 5.417, 11.34], [2.45, 4.68, 5.916], [6.457, 4.384, 8.148], [3.416, 8.642, 6.38], [3.221, 0.674, 7.559], [8.386, 5.828, 9.282], [1.993, 8.897, 7.176], [6.089, 3.212, 7.097], [4.334, 1.646, 19.503], [8.752, 9.887, 7.441], [2.376, 6.126, 6.611], [6.188, 8.374, 7.931], [5.011, 3.895, 6.093], [3.981, 1.687, 10.068], [9.813, 6.58, 13.119], [3.898, 0.953, 11.531], [9.232, 0.253, 6.142], [8.419, 5.45, 10.838], [7.362, 2.946, 15.443], [0.744, 7.982, 7.703], [3.233, 3.182, 7.912], [9.786, 8.64, 7.614], [1.068, 7.535, 9.23], [7.53, 5.58, 7.935], [8.826, 3.444, 6.72], [0.48, 1.343, 7.759], [0.002, 1.269, 6.2], [3.533, 9.895, 5.35], [2.008, 5.491, 10.614], [3.462, 3.5, 6.312], [7.404, 2.807, 6.249], [4.726, 8.61, 7.314], [8.807, 0.345, 8.761], [3.287, 2.171, 5.406], [6.148, 6.126, 13.751], [3.953, 1.818, 8.461], [1.376, 8.003, 15.436], [2.821, 0.724, 5.953], [0.267, 2.657, 12.739], [9.991, 2.781, 5.793], [7.042, 10.45, 13.545], [9.069, 2.975, 8.262], [5.711, 6.1, 12.202], [6.768, 6.92, 7.513], [9.789, 1.638, 8.82], [0.836, 6.633, 6.773], [1.725, 2.162, 13.251], [7.237, 9.408, 7.267], [4.251, 9.913, 11.184], [10.456, 1.954, 10.236], [2.451, 3.616, 13.667], [3.229, 7.18, 5.699], [1.272, 0.677, 5.439], [9.278, 6.594, 11.591], [4.796, 1.44, 12.808], [5.96, 8.607, 9.521], [9.625, 8.28, 17.044], [5.651, 5.36, 21.516], [8.603, 1.985, 21.646], [9.651, 5.483, 25.316], [1.594, 5.489, 25.356], [7.162, 3.741, 23.548], [2.059, 2.158, 19.687], [0.446, 0.234, 24.936], [0.828, 7.252, 19.43], [9.688, 3.733, 23.359], [1.595, 8.983, 25.356], [6.318, 7.501, 20.628], [4.396, 5.495, 25.297], [10.193, 0.224, 21.222], [3.026, 8.988, 23.821], [9.939, 3.787, 21.208], [2.078, 5.509, 19.854], [3.453, 8.988, 21.693], [4.397, 1.994, 25.299], [0.557, 2.116, 21.218], [9.688, 7.235, 23.36], [4.437, 7.24, 23.339], [0.648, 8.877, 21.397], [5.739, 2.037, 21.731], [8.279, 5.491, 23.844], [-0.13, 1.913, 18.156], [8.279, 1.991, 23.843], [0.446, 7.236, 24.938], [7.164, 7.243, 23.548], [5.687, 0.243, 24.931], [4.396, 8.992, 25.295], [2.21, 8.849, 19.877], [0.448, 3.735, 24.938], [1.908, 0.235, 23.538], [4.436, 3.738, 23.343], [0.586, 5.514, 21.33], [8.5, 2.709, 16.637], [3.183, 5.97, 14.496], [5.689, 3.742, 24.931], [4.198, 9.578, 19.492], [6.125, 3.665, 19.83], [6.836, 5.493, 25.36], [3.14, 1.978, 21.641], [1.911, 3.738, 23.541], [9.651, 8.991, 25.315], [7.116, 1.955, 20.247], [6.735, 8.692, 18.143], [1.598, 1.984, 25.355], [8.655, 3.803, 19.589], [5.689, 7.243, 24.928], [3.174, 5.466, 21.69], [0.762, 3.923, 19.376], [4.547, 7.08, 21.325], [7.141, 5.451, 20.128], [1.455, 0.216, 19.974], [3.028, 1.988, 23.824], [6.839, 1.994, 25.366], [7.16, 0.244, 23.549], [4.58, 3.635, 21.197], [6.836, 8.994, 25.361], [3.027, 5.49, 23.823], [4.511, 0.386, 21.156], [1.908, 7.238, 23.536], [8.278, 8.994, 23.842], [8.641, 9.0, 21.686], [8.561, 5.499, 21.68], [1.895, 1.304, 14.618], [4.435, 0.241, 23.342], [9.656, 1.985, 25.312], [9.687, 0.231, 23.356], [9.968, 7.233, 21.202], [4.762, 1.937, 17.495], [4.042, 3.543, 16.602], [6.428, 10.496, 20.698], [8.661, 7.287, 19.607], [6.017, 2.027, 15.663], [7.068, 4.515, 15.536], [8.671, 0.763, 17.534], [-0.084, 0.038, 16.495], [4.547, 7.508, 16.473], [9.636, 8.053, 13.728], [8.888, 0.042, 19.529], [4.11, 9.362, 14.046], [8.06, 7.073, 17.494], [7.836, 10.171, 16.129], [5.347, 0.386, 14.418], [2.602, 4.59, 15.857], [2.485, 5.289, 12.514], [6.82, 5.789, 18.249], [9.871, 3.854, 17.792], [3.288, 7.917, 15.027], [0.823, 6.036, 13.239], [1.159, 1.52, 16.416], [9.725, 5.756, 17.359], [7.982, 2.434, 14.074], [0.882, 3.544, 16.253], [0.915, 7.39, 17.292], [2.61, 1.593, 17.741], [2.338, 8.796, 17.865], [3.246, 3.895, 19.658], [4.674, 0.119, 16.529], [7.565, 7.173, 15.606], [4.719, 8.961, 17.713], [7.48, 8.988, 20.006], [2.086, 5.742, 17.476], [9.384, 9.304, 15.169], [8.812, 5.56, 13.931], [3.423, 7.05, 19.692]]}, "run_times": ["melt and quench of 2 cells with the learned potential PET-MAD, 64 runs (180 atoms): 2,368 to 6,278 s each on 4 vCPUs (AMD EPYC, Intel Xeon).", "r²SCAN relaxation, 126 runs (180 atoms): 95 to 953 s each on 16 vCPUs (AMD EPYC, Intel Xeon).", "HSE06 single point, 4 runs (180 atoms): 495 to 912 s each on 16 vCPUs (AMD EPYC, Intel Xeon)."]}